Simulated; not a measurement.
{"formula": "Li2ZnSiO4", "space_group": "Pmn2_1", "property": "second-order optical susceptibility", "method": {"name": "r²SCAN perturbation theory to third order, for the electrons at low frequency with the ions held", "program": "The DFT code, with our own scripts for the figures over directions", "known_error": "In our tests on 17 crystals with gaps over 1.5 eV in r²SCAN, a main entry was typically 15% from the one measured with infrared light and at worst 3 times it, in NaNO₂, and small entries were far rougher."}, "notes": ["The response has local fields but no excitons, and keeps r²SCAN's own gap, which is about 4.7 eV on its k-mesh, though a mesh can miss the band edges.", "d is half of χ⁽²⁾, in Voigt's notation with x, y and z along a, b and c. Symmetry, and Kleinman's at low frequency, gives the entries that aren't listed, and all change sign in the inverted crystal.", "A powder's d is Kurtz and Perry's root mean square over orientations, which ignores phase matching. The largest d is a size, without its sign.", "Miller's ratio is the powder's d over the cube of the mean linear susceptibility.", "r²SCAN can make the gap of an oxide of Zn far too narrow and the electrons' response too large, as in our tests it made ZnO's d₃₃ three times what Zu et al. (arXiv:2304.14532) measured.", "The remaining notes are on the crystal's structure and ground state.", "The gap in r²SCAN is typically 20 to 30% too narrow, by our tests."], "structure": {"cell": {"a": 6.073, "b": 5.366, "c": 4.938}, "sites": [["Li", "4b", 0.2485, 0.1672, 0], ["Zn", "2a", 0, 0.3391, 0.4978], ["Si", "2a", 0, 0.6723, 0.9934], ["O", "2a", 0, 0.3826, 0.0996], ["O", "2a", 0, 0.6738, 0.6625], ["O", "4b", 0.22, 0.8187, 0.1031]], "relaxed_in": "r²SCAN", "starting_structure": "a calculated one from the Materials Cloud three-dimensional crystals database, as copied in the data set Massive Atomic Diversity"}, "values": {"powder_d_pm_per_V": 0.32, "largest_d_with_pump_and_harmonic_polarised_alike_pm_per_V": 0.72, "light_polarised_for_that_d": "along c", "d_pm_per_V": {"d33": 0.72, "d32": -0.28, "d31": -0.02}, "refractive_indices_for_light_polarised": {"along a": 1.719, "along b": 1.652, "along c": 1.702}, "miller_ratio_pm_per_V": 0.049}, "ground_state": {"method": "r²SCAN", "program": "dft", "energy_above_hull_meV_per_atom": 0, "magnetic_order": "none"}, "run_times": {"this_property": ["r²SCAN DFPT Raman tensors and χ⁽²⁾ with their ground state (16 atoms, 36 k-points, 80-point k-mesh for the density and further k-points of its own for the field's response): 44 s on 16 vCPUs (AMD EPYC)."]}}